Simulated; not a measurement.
{"formula": "MgRuF6", "space_group": "P-31c", "property": "Mössbauer parameters", "of": {"nucleus": "99Ru"}, "method": {"name": "r²SCAN", "program": "dft", "known_error": "In our tests its isomer shifts missed 11 measured ones by 0.06 mm/s on average, of a range of 1.9."}, "notes": ["The parameters are for atoms at rest. Velocities are for the γ ray of 89.4 keV. The coupling is eQVzz, for the excited level's tabulated quadrupole moment Q of +231 mb (Stone, IAEA, INDC(NDS)-0833, 2021).", "The hyperfine field rests on the calculated magnetic order, leaves out its orbital and dipolar parts, which can be as large, and isn't given as a value. In our tests on two oxides, with parallel spins, it was 0.9 and 2.9 times the measured one.", "The isomer shift is against Ru metal, from the density at the nucleus by a straight line that is fitted to the measured shifts of 11 sites. Four of those are complex ions, which we calculated in salts of our own choice. We haven't compared this nucleus's calculated couplings with measured ones.", "The gradients are those of the magnetic state, whose order, uneven filling of the orbitals or slight distortion can give a site a gradient or an asymmetry that the structure's symmetry forbids.", "The gradient at Ru depends on how its open d shell is filled, which spin–orbit coupling, left out here, can change. In our tests on four salts of Fe with nearly degenerate d orbitals, the splittings were mostly 1.6 to 3 times too large.", "The remaining notes are on the crystal's structure and ground state.", "r²SCAN can choose the wrong magnetic order, or give one to a crystal that really has none."], "caution": "The crystal's structure or ground state is in some doubt; see the notes after the results.", "structure": {"cell": {"a": 4.913, "c": 9.283}, "sites": [["Mg", "2c", "1/3", "2/3", 0.25], ["Ru", "2b", 0, 0, 0], ["F", "12i", 0.0231, 0.327, 0.1226]], "relaxed_in": "r²SCAN", "starting_structure": "a calculated one from the Alexandria database"}, "values": {"sites": {"Ru": {"isomer_shift_mm_per_s": -0.34, "quadrupole_coupling_mm_per_s": 1.95, "Vzz_1e21_V_per_m2": 25.1, "asymmetry": 0.05, "Vzz_axis": "at 43° to its shortest bond (to F)", "contact_hyperfine_field_T": null}}}, "ground_state": {"method": "r²SCAN", "program": "dft", "energy_above_hull_meV_per_atom": 9, "magnetic_order": "antiferromagnetic"}, "notes_on_the_results": {"notes": ["At Ru the calculation gives a contact hyperfine field of size 42.8 T.", "By Löwdin's projections, Ru's d orbitals hold 5.80 electrons, and dxy + dx²−y² − (dxz + dyz)/2 − dz² is +0.69, with z along the axis of Vzz. These counts move charge from anions to cations, so they compare only between sites with like neighbours, and to about 0.03 electron. A positive imbalance makes Vzz more positive, but uneven p orbitals, which aren't counted, often outweigh it.", "The remaining notes are on the crystal's structure and ground state.", "The crystal lies 9 meV per atom above another structure of this formula, one built by analogy in space group R-3.", "A distortion to a lower symmetry strains the crystal by up to 0.4% and shifts atoms by up to 0.02 Å, which is averaged out in the structure that is given.", "Without a U, the gap in r²SCAN of a compound with moments on an open d shell can be several times too narrow.", "The ground state leaves out spin–orbit coupling, which is strong on Ru, and can change or remove the moments, and with them the order and any gap."]}, "run_times": {"this_property": ["r²SCAN single point with electric field gradients (32 atoms, 96 k-points, spin-polarised): 56 s on 16 vCPUs (AMD EPYC).", "r²SCAN single point (32 atoms, 96 k-points, spin-polarised): 83 s on 16 vCPUs (AMD EPYC).", "Together these used 37 vCPU-minutes."]}}